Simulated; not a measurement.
{"formula": "Ag2CdSnS4", "space_group": "Pc", "property": "point defect", "of": {"defect": "Cr on Sn's site"}, "method": {"name": "DD-RSH-CAM supercell at one k-point, with the atoms held where r²SCAN+rVV10 left them after a search in PBEsol, and corrected for its size", "program": "Our DFT code for the hybrid's energies, with VASP 6.6.1 for the search and the defect's orbitals, our DFT code for the band gap and the permittivities, and pydefect 0.10.1 for the correction", "known_error": "Only four levels of V to Ni in semiconductors were checked, which were 0.5 eV from measured ones on average and up to 1.2. Those checks against measurement, and any on this hybrid's levels in the notes, took its energies from VASP, and weren't repeated with our DFT code's, which are used here."}, "notes": ["Charges from +2 to −2 were calculated, in a supercell of 48 atoms whose images lie 9.7 Å apart. There, at one mean-value k-point, away from Γ, VASP relaxed 27 defect structures with PBEsol, and then, with r²SCAN+rVV10, the best at each charge that the defect held. A relaxation stops, often at its first step in the second functional, once it is predicted to gain under 4 meV more in the first or 8 meV in the second, and that gain is counted. One that runs out of steps may have up to 50 meV left. The size correction (after Kumagai and Oba) uses a static permittivity of 9.1 to 9.5 by axis.", "Where Cr has a partly filled d or f shell, its levels are less sure, since its structures and spins come from semilocal functionals, and a hybrid too can misplace such a shell.", "Only the nearest neighbours are listed, so longer bonds may be left out.", "The remaining notes are on the crystal's structure and ground state.", "r²SCAN+rVV10 puts Cu's and Ag's filled d levels too high, so such a compound's gap is typically 0.6 to 1.1 eV too narrow, and can close."], "caution": "Some of these results are doubtful; see the notes after them.", "structure": {"cell": {"a": 6.73, "b": 7.037, "c": 10.608, "beta": 129.5}, "sites": [["Ag", "2a", 0, 0.1566, 0], ["Ag", "2a", 0.2629, 0.3293, 0.7515], ["Cd", "2a", 0.7474, 0.324, 0.2448], ["Sn", "2a", 0.4981, 0.1742, 0.4981], ["S", "2a", 0.1353, 0.3306, 0.2552], ["S", "2a", 0.3736, 0.1474, 0.9961], ["S", "2a", 0.6271, 0.3324, 0.7421], ["S", "2a", 0.8579, 0.1781, 0.5]], "relaxed_in": "r²SCAN+rVV10", "starting_structure": "a calculated one from the Open Quantum Materials Database"}, "values": {"host_band_gap_eV": 2.07, "stable_charges": [0, -1], "transition_levels": [{"charges": "0/-1", "above_valence_band_eV": 0.88, "below_conduction_band_eV": 1.19}]}, "ground_state": {"method": "r²SCAN+rVV10", "program": "our DFT code", "energy_above_hull_meV_per_atom": 6, "magnetic_order": "none"}, "notes_on_the_results": {"notes": ["VASP then ran DD-RSH-CAM on five of the defect's structures and on the perfect cell, with the atoms held. Those are the states that were stable in r²SCAN or might become so, with any other spin that lay lowest in PBEsol but that neither of the two could hold, and the hybrid hasn't tested any other charge. The valence-band top is the perfect cell's highest level, moved by r²SCAN's step from its k-point to the true top, and the gap of 2.1 eV is DD-RSH-CAM's by our DFT code. These values leave out spin–orbit coupling, which narrows the ground state's gap by 0.02 eV. DD-RSH-CAM's share of exact exchange falls from 100% at short range to 15% at long range, which is the inverse of the crystal's electronic permittivity, and is half way between at 0.4 Å. Our DFT code then ran each of VASP's DD-RSH-CAM supercells again, with its own PAW files, starting from VASP's spins, and sought no other spin. The hybrid's energies and forces, the potentials for its size corrections and the perfect cell's levels are all our DFT code's. VASP's runs give only the shapes and heights of the defect's orbitals, which decide whether a state counts, and the atoms' shares of the spin.", "As the Fermi level rises through the gap, the defect's charge goes from 0 to −1. (0/−1) lies 0.88 eV above the valence-band top and 1.19 eV below the conduction-band bottom. No positive state was found to be stable in the gap (though the crossing (+1/0) lies only 0.11 eV inside the valence band).", "Counting from the valence-band top, the study from r²SCAN+rVV10's energies, in HSE06's gap of 1.6 eV, has (+1/0) at 0.30 eV; (0/−1) at 1.48 eV. That puts (+1/0) 1.29 eV and (0/−1) 0.10 eV below HSE06's conduction-band bottom.", "At a charge of 0, with two unpaired electrons and 79% of the atoms' spin on one Cr, it has 4 S at 2.21 Å, where Sn had 4 S at 2.41 Å. At a charge of −1, with three unpaired electrons and 92% of the atoms' spin on one Cr, it has 4 S at 2.28 Å, where Sn had 4 S at 2.41 Å.", "At a charge of −2, DD-RSH-CAM leaves a force of 1.2 eV/Å, net of any in the perfect cell, on an atom of a localised state that misses being stable by 0.38 eV, so that state might gain up to some tenths of an eV by relaxing."]}, "run_times": {"this_property": ["Our DFT code, r²SCAN DFPT permittivity and Born charges with their ground state (16 atoms, 72 k-points, 294-point k-mesh for the density and further k-points of its own for the field's response): 6.6 min on 16 vCPUs (AMD EPYC).", "Our DFT code, RPA@r²SCAN dielectric matrix at one q-point with its ground state (16 atoms, 2 k-points, 1,617 empty bands, 150 eV screening cutoff): 60 s on 16 vCPUs (AMD EPYC).", "Our DFT code, DD-RSH-CAM single point (16 atoms, 54 k-points): 3.0 min on 32 vCPUs (AMD EPYC).", "Our DFT code, r²SCAN single point (16 atoms, 36 k-points): 19 s on 4 vCPUs (AMD EPYC).", "Our DFT code, r²SCAN single point (16 atoms, 96 k-points): 12 s on 16 vCPUs (AMD EPYC).", "Our DFT code, r²SCAN single point with band energies (16 atoms, 72 k-points, bands at 127 k-points): 30 s on 16 vCPUs (AMD EPYC).", "Our DFT code, r²SCAN single point with band energies, 2 runs (16 atoms): 30 s (54 k-points, bands at 4 k-points) and 36 s (72 k-points, bands at 5 k-points) on 4 vCPUs (AMD EPYC).", "Our DFT code, HSE06 single point (16 atoms, 54 k-points): 2.7 min on 32 vCPUs (AMD EPYC).", "Our DFT code, r²SCAN DFPT Γ-point phonons, permittivity and Born charges with their ground state (16 atoms, 72 k-points, 294-point k-mesh for the density and further k-points of its own for the field's response): 7.8 min on 16 vCPUs (AMD EPYC).", "pydefect, finite-size charge corrections, 32 runs: 2 to 5 s each on 4 vCPUs, summing to 74 s.", "Our DFT code, DD-RSH-CAM single point of a supercell, 6 runs (48 atoms, 1 k-point): from 91 s to 25 min (spin-polarised) on 4 vCPUs (Intel Xeon), summing to 67 min.", "Its runs, timed or not, include those on the perfect crystal, and the semilocal search for the defect's structures."]}}